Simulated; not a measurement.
{"series": "Loss of OiPr from MMe(OiPr) as a radical, in the gas", "what_changes": "the central atom, M", "about": "These values are gathered from the members' own records, and the series may have further members that aren't given here. A pair of members is compared in the methods that have both. The methods disagree on it if two put it in opposite orders, each by more than any stated margin, and it's otherwise too close to tell if one is within that margin. Signs are counted likewise. A percentage is null where the mean size is within the margin. Agreement between methods doesn't show that they're right.", "quantities": [{"quantity": "the reaction's enthalpy at 298 K, in kJ/mol", "methods_and_checks": ["Single points, in Gaussian bases, on PBE0-D3(BJ) structures, with shared vibrational and spin–orbit terms. CCSD(T) is in a triple-zeta basis, with MP2's correction to quadruple zeta. A member may never have been made. The check that follows covers only the members that are marked as within it. On 36 measured main-group bond enthalpies (nearly all to H, halogens or alkyls, and none of them to Ga or In), ωB97M-V is off by a mean of 10 kJ/mol (3.1%), and passes the marks that were set beforehand."], "members": [{"member": "ZnMe(OiPr)", "ωB97M-V": 369.2, "PBE0-D3(BJ)": 352.1, "r²SCAN-D4": 354.5, "ωB97M(2)": 381.3, "CCSD(T)": 393.5}, {"member": "SeMe(OiPr)", "ωB97M-V": 222.6, "PBE0-D3(BJ)": 215.9, "r²SCAN-D4": 210.8, "ωB97M(2)": 236.2, "CCSD(T)": 232.3}, {"member": "TeMe(OiPr)", "note": "TeMe has a degenerate ground state, whose spin–orbit lowering (about 22 kJ/mol to first order) is treated only roughly, and may be missed in part or wholly. Every method shares that error.", "ωB97M-V": 211.6, "PBE0-D3(BJ)": 204.8, "r²SCAN-D4": 199.9, "ωB97M(2)": 225.2, "CCSD(T)": 223.5}], "agreement": {"margin": 4.0, "all methods": {"on_each_member's_sign": {"agree": 3, "disagree": 0}, "on_each_pair's_order": {"agree": 3, "disagree": 0}}, "PBE0-D3(BJ) against ωB97M-V": {"on_each_member's_sign": {"agree": 3, "disagree": 0}, "on_each_pair's_order": {"agree": 3, "disagree": 0}, "mean_difference": -10.2, "mean_absolute_difference_as_percent_of_the_mean_size": 3.8, "mean_absolute_difference_in_changes_between_members_as_percent_of_their_mean_size": 6.6}, "r²SCAN-D4 against ωB97M-V": {"on_each_member's_sign": {"agree": 3, "disagree": 0}, "on_each_pair's_order": {"agree": 3, "disagree": 0}, "mean_difference": -12.7, "mean_absolute_difference_as_percent_of_the_mean_size": 4.8, "mean_absolute_difference_in_changes_between_members_as_percent_of_their_mean_size": 1.9}, "ωB97M(2) against ωB97M-V": {"on_each_member's_sign": {"agree": 3, "disagree": 0}, "on_each_pair's_order": {"agree": 3, "disagree": 0}, "mean_difference": 13.1, "mean_absolute_difference_as_percent_of_the_mean_size": 4.9, "mean_absolute_difference_in_changes_between_members_as_percent_of_their_mean_size": 1.0}, "CCSD(T) against ωB97M-V": {"on_each_member's_sign": {"agree": 3, "disagree": 0}, "on_each_pair's_order": {"agree": 3, "disagree": 0}, "mean_difference": 15.3, "mean_absolute_difference_as_percent_of_the_mean_size": 5.7, "mean_absolute_difference_in_changes_between_members_as_percent_of_their_mean_size": 9.3}}}, {"quantity": "the length of the bond that breaks, in Å", "methods_and_checks": ["Relaxed in PBE0-D3(BJ), in the DFT code. On 33 measured gas-phase bond lengths, PBE0-D3(BJ) is off by a mean of 0.009 Å (0.5%), and passes the marks that were set beforehand."], "members": [{"member": "ZnMe(OiPr)", "PBE0-D3(BJ)": 1.77}, {"member": "SeMe(OiPr)", "PBE0-D3(BJ)": 1.795}, {"member": "TeMe(OiPr)", "PBE0-D3(BJ)": 1.959}]}]}